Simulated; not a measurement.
{"formula": "LuCoC2", "space_group": "Amm2", "property": "relaxed structure and ground state", "method": {"name": "BEEF-vdW", "program": "VASP 6.6.1", "in_general": "The crystal is relaxed with density functional theory in VASP, a plane-wave PAW code, using BEEF-vdW, a nonlocal van der Waals functional that was trained on molecules, solids and surfaces, with spin. DFT starts from a learned potential's guess (PET-MAD or PET-OMat) where that lies near the starting structure, and from the starting structure too where the guess goes far. A few collinear magnetic orders are tried wherever a moment survives, and the relaxation keeps the starting symmetry unless such an order lowers it. All this is at 0 K, for perfectly ordered crystals, without zero-point energy, spin–orbit coupling or a Hubbard U. VASP gives the energies, forces and stresses, and our own optimiser moves the atoms and the cell, with the stress corrected for the finite cutoff."}, "values": {"volume_Å3_per_atom": 11.58, "density_g_per_cm3": 9.25, "formation_energy_eV_per_atom": -0.284, "band_gap_eV": 0.0, "magnetic_order": "none"}, "structure": {"cell": {"a": 3.45, "b": 4.484, "c": 5.987}, "sites": [["Lu", "2a", 0, 0, 0], ["Co", "2b", 0.5, 0, 0.3814], ["C", "4e", 0.5, 0.1533, 0.6922]], "relaxed_in": "BEEF-vdW", "starting_structure": "a calculated one from the Materials Project", "before_relaxation": {"space_group": "Amm2", "cell": {"a": 3.413, "b": 4.445, "c": 5.909}, "sites": [["Lu", "2a", 0, 0, 0], ["Co", "2b", 0.5, 0, 0.3832], ["C", "4e", 0.5, 0.1548, 0.6931]]}}, "notes_on_the_results": {"notes": ["Relaxed LuCoC₂: space group Amm2, 4 atoms in the primitive cell, 11.58 Å³ per atom, 9.25 g/cm³", "Neighbours: Lu has 8 C (4 at 2.59 and 4 at 2.62 Å) and 6 Co (2 at 2.86 and 4 at 2.92 Å). Co has 4 C (2 at 1.92 and 2 at 1.98 Å) and 6 Lu (2 at 2.86 and 4 at 2.92 Å). C has 1 C at 1.38 Å, 2 Co at 1.92 and 1.98 Å and 4 Lu (2 at 2.59 and 2 at 2.62 Å). The shortest Lu–Lu distance is 3.45 Å and Co–Co 3.45 Å.", "Formation energy: −0.284 eV per atom, from hcp Lu (space group P6_3/mmc), ferromagnetic hcp Co (space group P6_3/mmc) and graphite (space group P6_3/mmc).", "Magnetism: no moments. No lower state came from starting with parallel or opposed spins.", "Band gap (BEEF-vdW): none, so it is a metal. The density of states at the Fermi level, averaged over about 0.1 eV, is 0.40 per eV per atom."]}, "run_times": {"this_calculation": ["VASP, BEEF-vdW single point, 10 runs (light settings): from 28 s (4 atoms, 90 k-points, spin-polarised) to 2.3 min (8 atoms, 288 k-points, spin-polarised) on 16 vCPUs, summing to 12 min.", "The learned potential PET-OMat, finite-difference Hessian to precondition DFT's relaxation, 2 runs (4 atoms): 7 to 8 s each on 4 vCPUs (Intel Xeon).", "VASP, BEEF-vdW relaxation, 2 runs (4 atoms, 3 steps): 87 s (448 k-points) and 3.4 min (2,352 k-points) on 16 vCPUs (Intel Xeon).", "VASP, BEEF-vdW single point with band energies (4 atoms, 972 k-points, bands at 386 k-points): 73 s on 16 vCPUs (Intel Xeon).", "Together these used 4.8 vCPU-hours."]}}